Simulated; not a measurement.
{"formula": "K2CrO4", "space_group": "Pnma", "property": "the optical frequencies, with the atoms that move in each", "method": {"name": "lattice dynamics at Γ, starting from the crystal as relaxed in PBE+D3", "program": "our DFT code", "run_in": "PBE+D3", "as_run": ["Our DFT code calculated the vibrations at Γ by perturbation theory in PBE+D3, for the relaxed crystal."], "in_general": "The harmonic frequencies at the zone centre of the primitive cell are calculated in the ground state's own method and magnetic order, for a metal or an insulator. They leave out the longitudinal shift, anharmonicity and the rest of the zone, so they can't show that a crystal is stable. Against 15 or more crystals' measurements, r²SCAN's and HSE06's highest frequency was typically 2 or 3% off, more if soft. Our DFT code gives the force constants, or VASP the forces on displaced atoms, from which our own scripts take them. The scripts impose the crystal's symmetry and the acoustic sum rule, and find the modes."}, "notes": ["Our DFT code calculated the vibrations at Γ by perturbation theory in PBE+D3, for the relaxed crystal."], "caution": "Some of these results are doubtful; see the notes after them.", "values": {"lowest_optical_vibration_at_Γ_in_cm⁻¹": 14, "highest_vibration_at_Γ_without_the_longitudinal_shift_in_cm⁻¹": 945}, "structure": {"cell": {"a": 7.657, "b": 5.905, "c": 10.4}, "sites": [["K", "4c", 0.0109, 0.25, 0.1982], ["K", "4c", 0.3356, 0.25, 0.9166], ["Cr", "4c", 0.2717, 0.25, 0.5789], ["O", "4c", 0.1972, 0.25, 0.4291], ["O", "4c", 0.4868, 0.25, 0.5797], ["O", "8d", 0.1976, 0.0216, 0.653]], "relaxed_in": "PBE+D3", "starting_structure": "a measured one from the Crystallography Open Database"}, "notes_on_the_results": {"notes": ["Optical vibrations at Γ in cm⁻¹, each with the element that has the largest share of its kinetic energy: 14 (58% O), 27 (90% O), 32 (60% O), 45 (93% O), 49 (61% O), 54 (62% O), 58 (38% K), 62 (64% O), 70 (61% K), 72 (62% O), 84 (84% K), 85 (39% K), 85 (81% O), 86 (35% K), 90 (78% K), 91 (68% K), 92 (74% K), 95 (45% O), 104 (73% O), 104 (68% K), 105 (58% K), 105 (73% K), 108 (91% O), 108 (47% K), 110 (57% O), 113 (66% K), 115 (53% O), 118 (64% O), 121 (70% K), 121 (75% O), 127 (58% K), 132 (93% K), 134 (67% K), 135 (53% K), 138 (68% K), 140 (70% K), 143 (76% K), 143 (60% K), 149 (75% K), 156 (75% K), 158 (81% K), 161 (66% K), 164 (60% K), 172 (93% K), 174 (85% K), 338 (100% O), 341 (99% O), 345 (99% O), 345 (100% O), 346 (100% O), 349 (100% O), 350 (99% O), 356 (99% O), 382 (76% O), 384 (76% O), 386 (77% O), 387 (75% O), 388 (78% O), 388 (78% O), 389 (78% O), 394 (78% O), 399 (78% O), 401 (79% O), 402 (80% O), 404 (78% O), 878 (80% O), 880 (93% O), 881 (97% O), 882 (97% O), 888 (86% O), 894 (66% O), 895 (66% O), 895 (66% O), 897 (66% O), 897 (73% O), 901 (70% O), 906 (69% O), 921 (66% O), 923 (68% O), 935 (67% O), 945 (69% O). In a polar crystal these are the transverse frequencies.", "The lowest frequency is too near zero to tell whether the crystal would distort, since for such a vibration a real one under 20 cm⁻¹ can't be told from an imaginary one.", "Each element's frequency in cm⁻¹, if one of its atoms moved in every primitive cell, all in step, with the other atoms held, as a root mean square over sites and directions: K 122, Cr 559 and O 505. The root mean square of all the frequencies at Γ, with the three acoustic ones as zero, is 441 cm⁻¹."], "on_the_method": {"caveats": ["The lowest frequency is too near zero to tell whether the crystal would distort, since for such a vibration a real one under 20 cm⁻¹ can't be told from an imaginary one."]}}, "run_times": {"this_calculation": ["Our DFT code, PBE+D3 DFPT Γ-point phonons with their ground state (28 atoms, 36 k-points): 5.1 min on 16 vCPUs (AMD EPYC)."]}}